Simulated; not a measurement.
{"formula": "CaLaCuTeSe2", "space_group": "Cmcm", "property": "effective masses", "method": {"name": "r²SCAN+rVV10 without spin–orbit coupling or phonons, as the bare bands' conductivity masses, averaged over each edge's carriers at 300 K", "program": "The DFT code and BoltzTraP2 26.3.1", "known_error": "In our tests against HSE06 with spin–orbit coupling, r²SCAN's mean masses were 8% off for the electrons of 12 semiconductors and 13% off for the holes of nine, which were mostly too light."}, "notes": ["A carrier's mass is the harmonic mean over directions.", "The distance to the next band is the least at one k-point, among the states within 0.1 eV of the edge.", "Spin–orbit coupling on its heavy atoms can change the masses markedly.", "Coordinates of k are in the reciprocal axes of the conventional cell.", "The remaining notes are on the crystal's structure and ground state.", "r²SCAN+rVV10 puts Cu's and Ag's filled d levels too high, so such a compound's gap is typically 0.6 to 1.1 eV too narrow, and can close."], "values": {"electron_mass_mₑ": 0.78, "electron_masses_by_direction_mₑ": {"along a": 0.41, "along c": 1.1, "along b": 1.9}, "electron_density_of_states_mass_mₑ": 1.1, "effective_density_of_conduction_states_at_300_K_per_cm3": 3.1e+19, "conduction_bottom_at": "zone-boundary point k = (0, 1, 0)", "distance_to_the_next_conduction_band_eV": 0.19, "hole_mass_mₑ": 0.69, "hole_masses_by_direction_mₑ": {"along a": 0.27, "along c": 1.8, "along b": 11}, "hole_density_of_states_mass_mₑ": 1.5, "effective_density_of_valence_states_at_300_K_per_cm3": 4.6e+19, "valence_top_at": "zone-boundary point k = (0, 1, 0)", "distance_to_the_next_valence_band_eV": 0.07}, "structure": {"cell": {"a": 4.146, "b": 13.532, "c": 11.687}, "sites": [["Ca", "4c", 0, 0.2209, 0.25], ["La", "4a", 0, 0, 0], ["Cu", "4c", 0, 0.5241, 0.25], ["Te", "4c", 0, 0.9028, 0.25], ["Se", "8f", 0, 0.361, 0.5882]], "relaxed_in": "r²SCAN+rVV10", "starting_structure": "a calculated one from the Open Quantum Materials Database"}, "ground_state": {"method": "r²SCAN+rVV10", "program": "dft", "energy_above_hull_meV_per_atom": 93, "magnetic_order": "none"}, "run_times": {"this_property": ["r²SCAN+rVV10 single point with band energies, 5 runs (12 atoms, 40 k-points): from 7 s (bands at 40 k-points) to 28 s (bands at 320 k-points) on 16 vCPUs (AMD EPYC), summing to 91 s.", "r²SCAN+rVV10 single point with band energies (12 atoms, 40 k-points, bands at 1 k-point): 12 s on 4 vCPUs (AMD EPYC).", "BoltzTraP2, band interpolation and Boltzmann transport (12 atoms, 6 bands, 342 irreducible k-points): 3 s on 4 vCPUs (AMD EPYC).", "Together these used 25 vCPU-minutes."]}}